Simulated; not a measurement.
{"formula": "La2MgNi3Sn4", "space_group": "P-4m2", "property": "relaxed structure and formation energy", "method": {"name": "r²SCAN", "program": "dft", "known_error": "On alloys and other crystals with few anions or none in our tests, it missed measured formation enthalpies by 0.05 eV per atom and volumes by 1.5% on average. Its competing phases and elements may have used any of our builds. Put on one zero, their energies agreed within 0.13 meV per atom in nine of ten, but about one magnetic run in fifty ended in another state."}, "notes": ["A learned potential took the relaxation's first steps, and DFT finished it. No distortion of lower symmetry was looked for, except any that an order of spins or orbitals brings, so the crystal may be unstable against one.", "The values with spin–orbit coupling rest on a further run, with no atom moved. All the others leave it out.", "The hull is built from a list of measured and predicted phases of these elements, in the same method. Most of those were relaxed by a learned potential and then loosely by DFT, which in a few left the potential's cell as it was.", "In our tests the cohesive energies of 22 transition metals missed by 0.4 eV per atom on average, and a compound carries its elements' errors in proportion.", "The states at the Fermi level are averaged over about 0.1 eV.", "A label such as Ni1 counts that element's sites, in the structure's order.", "Our list of phases has no other structure of this formula, so none was compared.", "r²SCAN puts grey tin, the reference for Sn, about 0.1 eV per atom too far below white tin, the metal (against the real difference in Mehl et al., arXiv:2010.07168). So a metal's formation energy can be about 0.1 eV too high for each Sn atom, as our fit to measured intermetallics also finds, with a wide scatter. That changes its energy above the hull only where elemental Sn is a competing phase."], "structure": {"cell": {"a": 4.462, "c": 10.828}, "sites": [["La", "2g", 0, 0.5, 0.2584], ["Mg", "1a", 0, 0, 0], ["Ni", "1b", 0.5, 0.5, 0], ["Ni", "2g", 0, 0.5, 0.6188], ["Sn", "1c", 0.5, 0.5, 0.5], ["Sn", "1d", 0, 0, 0.5], ["Sn", "2g", 0, 0.5, 0.8528]], "relaxed_in": "r²SCAN", "before_relaxation": {"source": "a calculated one from the Alexandria database", "space_group": "P-4m2", "cell": {"a": 4.484, "c": 10.91}, "sites": [["La", "2g", 0, 0.5, 0.2581], ["Mg", "1a", 0, 0, 0], ["Ni", "1b", 0.5, 0.5, 0], ["Ni", "2g", 0, 0.5, 0.6197], ["Sn", "1c", 0.5, 0.5, 0.5], ["Sn", "1d", 0, 0, 0.5], ["Sn", "2g", 0, 0.5, 0.8522]]}}, "values": {"formation_energy_eV_per_atom": -0.565, "energy_above_hull_meV_per_atom": 38, "cohesive_energy_eV_per_atom": 4.22, "band_gap_eV": 0.0, "states_at_fermi_level_per_eV_per_atom": 0.46, "unenhanced_sommerfeld_coefficient_mJ_per_K2_per_mol_of_atoms": 1.1, "density_g_per_cm3": 7.34, "volume_Å3_per_atom": 21.56, "magnetic_order": "none", "formation_energy_with_spin_orbit_eV_per_atom": -0.566, "band_gap_with_spin_orbit_eV": 0.0, "states_at_fermi_level_with_spin_orbit_per_eV_per_atom": 0.47, "dimensions_of_bonding": 3, "is_polar": false, "nearest_neighbours_Å": {"Ni–Sn": 2.53, "Mg–Sn": 2.74, "La–Sn": 3.38}, "neighbours": {"La": "8 Sn (4 at 3.38 and 4 at 3.44 Å), 6 Ni (4 at 3.42 and 2 at 3.58 Å) and 2 Mg at 3.58 Å", "Mg": "4 Sn at 2.74 Å, 4 Ni at 3.16 Å and 4 La at 3.58 Å", "Ni1": "4 Sn at 2.74 Å, 4 Mg at 3.16 Å and 4 La at 3.58 Å", "Ni2": "5 Sn (1 at 2.53 and 4 at 2.58 Å) and 4 La at 3.42 Å", "Sn1 and Sn2": "4 Ni at 2.58 Å, 4 Sn at 3.16 Å and 4 La at 3.44 Å [distorted cuboctahedron]", "Sn3": "3 Ni (1 at 2.53 and 2 at 2.74 Å), 2 Mg at 2.74 Å and 4 La at 3.38 Å"}, "lowest_mixture_of_other_formulas": [{"formula": "LaMgNiSn2", "space_group": "P4/nmm", "share_of_atoms": 0.5, "formation_energy_eV_per_atom": -0.628, "structure_is_by_analogy": true}, {"formula": "LaNi2Sn2", "space_group": "P2_1/m", "share_of_atoms": 0.5, "formation_energy_eV_per_atom": -0.578, "structure_is_from": "OQMD"}], "energy_above_that_mixture_meV_per_atom": 38}, "notes_on_the_results": {"notes": ["The formation energy is relative to double hcp La, hcp Mg, ferromagnetic fcc Ni and grey Sn.", "No lower state came from starting with parallel or opposed spins."]}, "run_times": {"relaxation_and_ground_state": ["The learned potential PET-OMat, first guess at the structure, which DFT may not use (10 atoms): 8 s on 4 vCPUs (Intel Xeon).", "r²SCAN single point, 8 runs: from 13 s (10 atoms, 144 k-points, light settings) to 65 s (20 atoms, 72 k-points, spin-polarised, light settings) on 4 vCPUs (AMD EPYC), summing to 4.3 min.", "r²SCAN single point (20 atoms, 72 k-points, spin-polarised, light settings): 32 s on 16 vCPUs (AMD EPYC).", "r²SCAN relaxation, 2 runs (10 atoms, 4 steps): 15 s (196 k-points) and 18 s (384 k-points) on 16 vCPUs (AMD EPYC).", "r²SCAN single point with band energies (10 atoms, 196 k-points, bands at 121 k-points): 17 s on 16 vCPUs (AMD EPYC).", "r²SCAN single point with density of states (10 atoms, 147 k-points, 1,176-point k-mesh for the density of states): 18 s on 16 vCPUs (AMD EPYC).", "r²SCAN+SOC single point with density of states (10 atoms, 147 k-points, 1,176-point k-mesh for the density of states): 41 s on 16 vCPUs (AMD EPYC).", "Together these used 55 vCPU-minutes."]}}